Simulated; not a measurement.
{"title": "the dangling bond of (*Si)₃Si• taking F from NF₃, on Si(111), with one H on each top Si atom", "sort": "a dangling bond's halogenation", "process": "chemical etching, by neutral molecules or atoms in a vacuum, with no ions, light or solvent", "equation": "(*Si)₃Si• + NF₃(g) → (*Si)₃SiF + NF₂(g)", "notation": "A star marks an atom that is bound to the rest of the solid, a dot a dangling bond, and (g) one molecule or atom in the gas.", "surface": "Si(111), with one H on each top Si atom. On the reacting Si atom, H was taken off, which leaves a dangling bond.", "molecules": ["NF₃, nitrogen trifluoride"], "series": [{"series": "A dangling bond takes a halogen from a molecule (the surface: Si(111), with one H on each top Si atom; the site: 1; the atom's end groups: none; the atom's bonds to the solid: 3)", "what_changes": "the etchant", "here": "NF₃"}, {"series": "A dangling bond takes a halogen from a molecule (the etchant: NF₃; the atom's end groups: none; the atom's bonds to the solid: 3)", "what_changes": "the surface and its site", "here": "Si(111), with one H on each top Si atom; site 1; (*Si)₃Si"}], "method": {"slab": "The slab was cut from the bulk crystal, with 3 bilayers and an H-capped back. The lowest bilayer and its H are held. For this record DFT relaxed all but the 27 held atoms of the slab's 71 (Si₅₄H₁₇), in a periodic cell of 11.53 by 11.53 Å at 120° (1.15 nm²) that is 27.5 Å high. The cell's sides and the held atoms' places were set beforehand, with our DFT code, another plane-wave PAW code.", "dft": "Plane-wave PAW DFT in VASP 6.6.1, with a cutoff of 500 eV, a 2×2 mesh of k-points shifted from Γ by 0.5 and 0.5 of a step, Gaussian smearing of 0.01 eV and a dipole correction. Each gas is one molecule in a box, at the same cutoff. The PAW datasets are VASP's F_GW_new, H_GW, N_GW_new and Si, whose projectors are applied in real space on slabs. Structures were converged on r²SCAN+rVV10's own forces, to 0.03 eV/Å unless a doubt says otherwise, by our optimiser, in which a learned potential only chooses the next point. Each energy is then a single point from a fresh start, with its total moment held at a whole number. Where a closed shell on a slab had orbitals that polarise easily, or a narrow gap, a start with opposed moments was tried too, and a triplet if that won, if the gap was narrow or, in r²SCAN+rVV10, if one atom had filled and empty levels close together. A molecule with a small gap was tried at other total moments. Other methods began from r²SCAN+rVV10's moments, and on a slab kept an open shell's total. The lowest state is given, and that search can miss a lower one. The values in HSE06-D3(BJ), rev-vdW-DF2 and RPBE are such single points on r²SCAN+rVV10's structures, and not those methods' own minima or saddles. RPBE has no dispersion term, so can put a state that dispersion binds, as it does a large adsorbed molecule, far too high. Short launches in RPBE start each run, seed its spins, and print the charges of r²SCAN+rVV10's orbitals, which they then hold still. Their energies and forces, of which VASP can warn, aren't used. HSE06's exact exchange is on VASP's coarser grid (PRECFOCK = Fast), which by an estimate puts about 1% of such cases off by 0.02 to 0.05 eV, or over 10% of a small value.", "search": "Paths were searched with the potential PET-MAD (PET-MAD-S 1.6, learned from r²SCAN without spin), with D3(BJ) added. From 1 choice of reacting atoms it relaxed 111 poses with the bonds half made, tried to climb from 16 of them to saddles, and drove the bonds from 10 other starts, and found 12 paths, repeats included. 3 of the lowest paths were then tried in DFT. The record gives one that runs downhill from the gas if there is one, and otherwise the lowest, preferring those without side reactions. Each saddle has a negative curvature in DFT, and was followed down on both sides. A lower path, or another reaction altogether, may exist. Any barrier between the gas and the path's start wasn't searched for in DFT. Beside those counts, a second search from 34 new starts, with another learned potential, offered DFT no further path. The lowest product was also sought by a second search, from new starts.", "clusters": "A value “on a cluster” is the slab's in HSE06-D3(BJ), plus the named method's less HSE06-D3(BJ)'s on H9F3NSi4, which is cut from each structure around the reacting atoms, with H on its 9 cut bonds. A gas is its own cluster. Those runs are PySCF's, all-electron and scalar-relativistic (X2C), with density fitting and no counterpoise correction. The functionals are in x2c-TZVPPall with added diffuse functions, and the VV10 and rVV10 terms are evaluated on densities that were converged without them. CCSD(T) is on restricted Hartree–Fock orbitals in x2c-TZVPPall, with a frozen core, and without the empty natural orbitals that MP2 and HSE06 hardly fill. MP2 adds those orbitals and the step to x2c-QZVPPall with diffuse functions, without extrapolating. Whatever the cluster leaves out, such as most of a molecule's binding by dispersion, stays the hybrid's. As a test of the cut, the change from r²SCAN+rVV10 to HSE06-D3(BJ) in the barrier differs by 0.01 eV between cluster and slab, or 7% of that value. In six steps of deposition, ωB97M-V's values on a cluster lay a mean 0.07 eV (6%) from its values on the whole slab in our DFT code, mostly binding more, and 0.19 eV (25%) for one adsorption.", "zero_point_terms": "They are harmonic, from the vibrations of 8 atoms at and around the reacting bonds, with all the others held. DFT's are from central differences of 0.03 Å, which soften the turning of an X–H, so that a free H₂'s or HF's reads up to about 200i cm⁻¹. "}, "known_errors": ["For five abstractions of H from silanes and germane by H or Br atoms in the gas, whose measured activation energies are 0.03 to 0.22 eV, r²SCAN+rVV10 and HSE06-D3(BJ) gave no barrier, and CCSD(T) on r²SCAN+rVV10's paths was 67% too low, so all missed our mark. These checks, and any counts of repeated searches, are from calculations in our DFT code, another code. The quickest 26 of 28 steps that were searched afresh in both codes had the same sort of outcome, though in one a search found only a part of the path. Their r²SCAN+rVV10 barriers and other energies differed by a mean 0.018 eV (under 2%), and by at most 0.05 eV but for two reaction energies (0.13 and 0.28 eV), whose searches probably found different products. The other 2 weren't compared.", "In a random 44 steps with a whole barrier, a harder search from another seed moved that by a mean 0.04 eV (3%), and lowered no highest saddle by over 0.05 eV, but in two it found only a barrier 0.3 or 0.5 eV (5 or 48%) higher. Of eight with a partial or stray path, it lowered one by 1.05 eV (75% of those barriers' mean). Of 11 with no barrier, it gave a saddle in one. ", "Energies are electronic ones, extrapolated to no smearing, with no zero-point, thermal or entropy terms and no spin–orbit coupling. They hold for this slab and coverage, and the slab's size wasn't varied for this case."], "doubts": ["Semilocal DFT spreads an unpaired electron too widely, which usually lowers a radical's barriers, and can remove them."], "reacting_bonds": {"mechanism_searched": "The reacting Si atom takes F from the molecule, whose rest leaves as a radical.", "site_and_mechanism": "directly", "bonds_to_form": ["Si46–F73"], "bonds_to_break": ["F73–N72"]}, "outcome": "One saddle was found on the path.", "values": [{"quantity": "barrier", "definition": "The energy of the saddle less that of the adsorbed complex. The path itself starts 0.04 eV above the latter, and no barrier between those two was calculated.", "eV": {"r²SCAN+rVV10": 0.15, "CCSD(T) on a cluster": 0.36, "HSE06-D3(BJ)": 0.29, "rev-vdW-DF2": 0.04, "RPBE": 0.02, "ωB97M-V on a cluster": 0.36}, "agreement": "The slab's 3 methods with dispersion span 0.25 eV, or 167% of r²SCAN+rVV10's value.", "zero_point_term_to_add_eV": {"r²SCAN+rVV10": -0.05}}, {"quantity": "saddle's energy from the gas", "definition": "The energy of the saddle less that of the reactants apart. It's negative where the saddle lies below the gas's level.", "eV": {"r²SCAN+rVV10": -0.02, "CCSD(T) on a cluster": 0.24, "HSE06-D3(BJ)": 0.17, "rev-vdW-DF2": -0.11, "RPBE": 0.17, "ωB97M-V on a cluster": 0.24}, "agreement": "The slab's 3 methods with dispersion disagree on the sign, and span 0.28 eV.", "zero_point_term_to_add_eV": {"r²SCAN+rVV10": -0.03}}, {"quantity": "reverse barrier", "definition": "The energy of the saddle less that of the path's end.", "eV": {"r²SCAN+rVV10": 3.36, "CCSD(T) on a cluster": 3.68, "HSE06-D3(BJ)": 3.46, "rev-vdW-DF2": 3.04, "RPBE": 3.1, "ωB97M-V on a cluster": 3.67}, "agreement": "The slab's 3 methods with dispersion span 0.42 eV, or 12% of r²SCAN+rVV10's value.", "zero_point_term_to_add_eV": {"r²SCAN+rVV10": -0.01}}, {"quantity": "largest rise", "definition": "Each method's own largest rise from one state to a later one, between the reactants and the products, among the states that it calculated. In r²SCAN+rVV10 it's from the adsorbed complex to the saddle.", "eV": {"r²SCAN+rVV10": 0.15, "CCSD(T) on a cluster": 0.36, "HSE06-D3(BJ)": 0.29, "rev-vdW-DF2": 0.12, "RPBE": 0.17, "ωB97M-V on a cluster": 0.36}, "agreement": "The slab's 3 methods with dispersion span 0.17 eV, or 113% of r²SCAN+rVV10's value.", "zero_point_term_to_add_eV": {"r²SCAN+rVV10": -0.05}}, {"quantity": "adsorption energy", "definition": "The energy of the adsorbed complex less that of the reactants apart. It's negative where the gas binds, before it reacts. Only places near the reacting sites were searched.", "eV": {"r²SCAN+rVV10": -0.17, "CCSD(T) on a cluster": -0.12, "HSE06-D3(BJ)": -0.12, "rev-vdW-DF2": -0.15, "RPBE": 0.15, "ωB97M-V on a cluster": -0.12}, "agreement": "The slab's 3 methods with dispersion agree on the sign, and span 0.05 eV, or 29% of r²SCAN+rVV10's value. RPBE, without dispersion, has the opposite sign to r²SCAN+rVV10.", "zero_point_term_to_add_eV": {"r²SCAN+rVV10": 0.01}}, {"quantity": "reaction energy", "definition": "The energy of the products apart less that of the reactants apart. It's negative where the step releases energy. The surface after was relaxed from this path's end, and may not be in its lowest form.", "eV": {"r²SCAN+rVV10": -3.25, "CCSD(T) on a cluster": -3.34, "HSE06-D3(BJ)": -3.18, "rev-vdW-DF2": -3.03, "RPBE": -3.0, "ωB97M-V on a cluster": -3.31}, "agreement": "The slab's 3 methods with dispersion agree on the sign, and span 0.22 eV, or 7% of r²SCAN+rVV10's value. RPBE, without dispersion, has the same sign as r²SCAN+rVV10.", "zero_point_term_to_add_eV": {"r²SCAN+rVV10": -0.04}}, {"quantity": "reaction energy before anything leaves", "definition": "The energy of the path's end less that of the reactants apart.", "eV": {"r²SCAN+rVV10": -3.38, "CCSD(T) on a cluster": -3.44, "HSE06-D3(BJ)": -3.29, "rev-vdW-DF2": -3.15, "RPBE": -2.93, "ωB97M-V on a cluster": -3.43}, "agreement": "The slab's 3 methods with dispersion agree on the sign, and span 0.23 eV, or 7% of r²SCAN+rVV10's value. RPBE, without dispersion, has the same sign as r²SCAN+rVV10.", "zero_point_term_to_add_eV": {"r²SCAN+rVV10": -0.02}}, {"quantity": "desorption energy of what leaves", "definition": "The energy of the products apart less that of the path's end. It includes the surface's relaxation afterwards, and no barrier to it was searched for.", "eV": {"r²SCAN+rVV10": 0.14, "CCSD(T) on a cluster": 0.11, "HSE06-D3(BJ)": 0.11, "rev-vdW-DF2": 0.12, "RPBE": -0.07, "ωB97M-V on a cluster": 0.12}, "agreement": "The slab's 3 methods with dispersion agree on the sign, and span 0.03 eV, or 21% of r²SCAN+rVV10's value. RPBE, without dispersion, has the opposite sign to r²SCAN+rVV10.", "zero_point_term_to_add_eV": {"r²SCAN+rVV10": -0.02}}], "rate_constants": {"about": "log₁₀ of rates in s⁻¹ over one saddle at one site, by harmonic transition-state theory. Each takes its method's energies, and r²SCAN+rVV10's quantum vibrations of the atoms that the zero-point terms cover, with those under 50 cm⁻¹ raised to that. The spread is that of the methods with dispersion. It isn't the whole error, since tunnelling, other paths, anharmonic motion and the other atoms' entropy are left out. None is given where a barrier is too low for the theory, or from a molecule that the method binds by under 3kT. They haven't been checked against measurements, and aren't rates of growth or etching.", "tables": [{"of": "From the gas over the saddle. It's for a free site and an ideal gas at 1 Torr, and holds while adsorbed molecules mostly desorb again. None is given where they would mostly fill the site.", "rates": [{"celsius": 25, "log10_per_second": {"r²SCAN+rVV10": 2.7, "CCSD(T) on a cluster": -1.7, "HSE06-D3(BJ)": -0.5, "rev-vdW-DF2": 4.2, "RPBE": -0.5, "ωB97M-V on a cluster": -1.7}, "spread_in_decades": 5.9}, {"celsius": 250, "log10_per_second": {"r²SCAN+rVV10": 2.9, "CCSD(T) on a cluster": 0.4, "HSE06-D3(BJ)": 1.0, "rev-vdW-DF2": 3.7, "RPBE": 1.1, "ωB97M-V on a cluster": 0.4}, "spread_in_decades": 3.3}, {"celsius": 600, "log10_per_second": {"r²SCAN+rVV10": 3.2, "CCSD(T) on a cluster": 1.7, "HSE06-D3(BJ)": 2.1, "rev-vdW-DF2": 3.7, "RPBE": 2.1, "ωB97M-V on a cluster": 1.7}, "spread_in_decades": 2.0}]}, {"of": "From the adsorbed complex over the saddle. The molecule can desorb instead, so this doesn't rank gases by how readily they react.", "rates": [{"celsius": 25, "log10_per_second": {"r²SCAN+rVV10": 10.7, "CCSD(T) on a cluster": 7.2, "HSE06-D3(BJ)": 8.3, "rev-vdW-DF2": null, "RPBE": null, "ωB97M-V on a cluster": 7.2}}, {"celsius": 250, "log10_per_second": {"r²SCAN+rVV10": 11.6, "CCSD(T) on a cluster": null, "HSE06-D3(BJ)": null, "rev-vdW-DF2": null, "RPBE": null, "ωB97M-V on a cluster": null}}]}, {"of": "Backwards from the path's end over the saddle. The molecule can desorb instead, so this doesn't rank gases by how readily they react.", "rates": [{"celsius": 25, "log10_per_second": {"r²SCAN+rVV10": -44.6, "CCSD(T) on a cluster": -50.0, "HSE06-D3(BJ)": -46.3, "rev-vdW-DF2": -39.1, "RPBE": null, "ωB97M-V on a cluster": -49.8}, "spread_in_decades": 10.9}]}]}, "notes": ["A separate search over sites and conformers found no product of this equation alone that lies more than 0.05 eV below this path's."], "states": {"about": "All of these are r²SCAN+rVV10's, unless a key names another method. An atom's number is its place in the cell, and a bonded neighbour is any atom within about 1.3 times the sum of the covalent radii, which at a saddle can be a mere contact. Energies count from the surface before the step, with any arriving gas far away. An imaginary wavenumber is from DFT's curvature along a direction that the optimiser's model gave, so its size is roughly a lower limit. An atom's moment is that within its Voronoi cell. A slab's gap and edges are those of the whole thin slab at its k-points, surface states and underside included, so they aren't the material's own. Those points omit Γ, so they can overstate even the slab's gap, and serve only to compare states. Where a molecule has no bound empty level, its LUMO is a state of its box. The dipole is the whole cell's, and is positive where its positive end is on top. Bader's charges are left out where their basins were doubtful, and on a slab with covalent bonds between like atoms, where their signs can mislead. Hirshfeld's are on another scale, and are usually several times smaller. ", "in_order": [{"state": "the surface before the step", "is": "a minimum", "bonded_neighbours_Å": {"Si46": "Si45 2.33, Si37 2.33, Si43 2.33"}, "hirshfeld_charges_e": {"Si46": 0.02}, "moments_muB": {"cell": 1.0, "Si46": 0.67}, "gap_eV": {"r²SCAN+rVV10": 1.1, "HSE06-D3(BJ)": 1.49}, "band_edges_from_the_vacuum_eV": {"r²SCAN+rVV10": {"highest_filled": -5.06, "lowest_empty": -3.96}, "HSE06-D3(BJ)": {"highest_filled": -5.3, "lowest_empty": -3.8}}, "dipole_e_Å": -0.01}, {"state": "the arriving gas", "is": "a molecule of NF₃", "lengths_Å": {"F73–N72": 1.38}, "bonded_neighbours_Å": {"N72": "F75 1.38, F74 1.38, F73 1.38", "F73": "N72 1.38"}, "hirshfeld_charges_e": {"N72": 0.21, "F73": -0.07}, "homo_lumo_gap_eV": {"r²SCAN+rVV10": 8.01, "HSE06-D3(BJ)": 9.67}}, {"state": "the adsorbed complex", "is": "a minimum off the path, the lowest that was found with the gas whole, which may lie at another site", "energy_eV": -0.17, "lengths_Å": {"F73–N72": 1.38, "N72–Si46": 3.43, "N72–H67": 2.75}, "bonded_neighbours_Å": {"Si46": "Si45 2.32, Si37 2.33, Si43 2.33", "H67": "Si50 1.49", "N72": "F73 1.38, F75 1.38, F74 1.39", "F73": "N72 1.38"}, "hirshfeld_charges_e": {"Si46": 0.01, "H67": -0.08, "N72": 0.22, "F73": -0.06}, "moments_muB": {"cell": 1.0, "Si46": 0.64}, "gap_eV": {"r²SCAN+rVV10": 1.12, "HSE06-D3(BJ)": 1.53}, "dipole_e_Å": -0.03}, {"state": "the path's start", "is": "a minimum", "energy_eV": -0.13, "lengths_Å": {"Si46–F73": 3.36, "F73–N72": 1.39}}, {"state": "the saddle", "is": "a saddle", "energy_eV": -0.02, "lengths_Å": {"Si46–F73": 2.58, "F73–N72": 1.54}, "angles_deg": {"N72–F73–Si46": 170}, "imaginary_wavenumber_per_cm": 429, "bonded_neighbours_Å": {"Si46": "Si37 2.32, Si43 2.32, Si45 2.33", "N72": "F74 1.36, F75 1.37, F73 1.54", "F73": "N72 1.54"}, "hirshfeld_charges_e": {"Si46": 0.04, "N72": 0.21, "F73": -0.12}, "moments_muB": {"cell": 1.0, "Si46": 0.52, "N72": 0.14}, "gap_eV": {"r²SCAN+rVV10": 1.04, "HSE06-D3(BJ)": 1.38}, "dipole_e_Å": 0.0}, {"state": "the path's end", "is": "a minimum", "energy_eV": -3.38, "lengths_Å": {"Si46–F73": 1.62, "F73–N72": 2.89}, "bonded_neighbours_Å": {"Si46": "F73 1.62, Si45 2.34, Si37 2.35, Si43 2.35", "N72": "F74 1.36, F75 1.36", "F73": "Si46 1.62"}, "hirshfeld_charges_e": {"Si46": 0.17, "N72": 0.13, "F73": -0.2}, "moments_muB": {"cell": 1.0, "N72": 0.79}, "gap_eV": {"r²SCAN+rVV10": 1.33, "HSE06-D3(BJ)": 1.84}, "dipole_e_Å": -0.14}, {"state": "the surface after the step", "is": "a minimum", "lengths_Å": {"Si46–F73": 1.62}, "bonded_neighbours_Å": {"Si46": "F73 1.62, Si45 2.34, Si37 2.35, Si43 2.35", "F73": "Si46 1.62"}, "hirshfeld_charges_e": {"Si46": 0.17, "F73": -0.2}, "gap_eV": {"r²SCAN+rVV10": 1.42, "HSE06-D3(BJ)": 1.84}, "band_edges_from_the_vacuum_eV": {"r²SCAN+rVV10": {"highest_filled": -5.25, "lowest_empty": -3.83}, "HSE06-D3(BJ)": {"highest_filled": -5.5, "lowest_empty": -3.66}}, "dipole_e_Å": -0.13}, {"state": "the leaving gas", "is": "a molecule of NF₂", "bonded_neighbours_Å": {"N72": "F75 1.36, F74 1.36"}, "hirshfeld_charges_e": {"N72": 0.12}, "moments_muB": {"molecule": 1.0, "N72": 0.79}, "homo_lumo_gap_eV": {"r²SCAN+rVV10": 3.43, "HSE06-D3(BJ)": 5.02}}]}, "structures": {"about": "Positions in Å of the reacting groups and the atoms that hold them, with the vacuum along +z. The minima and saddles are r²SCAN+rVV10's. The slab is periodic in its plane, so two bonded atoms may be printed a cell apart.", "the path's start": "Si37 5.77 5.55 13.77; Si43 1.92 5.55 13.77; Si45 3.84 2.21 13.77; Si46 3.84 4.43 14.46; N72 3.81 7.33 18.09; F73 3.88 6.16 17.34; F74 4.76 7.09 19.06; F75 2.64 7.13 18.80", "the saddle": "Si37 5.78 5.55 13.77; Si43 1.91 5.55 13.76; Si45 3.85 2.21 13.77; Si46 3.84 4.44 14.42; N72 3.72 6.42 18.02; F73 3.80 5.54 16.75; F74 4.48 5.69 18.88; F75 2.45 6.15 18.44", "the path's end": "Si37 5.78 5.55 13.76; Si43 1.92 5.55 13.77; Si45 3.85 2.21 13.76; Si46 3.85 4.43 14.49; N72 3.79 6.71 17.86; F73 3.85 4.41 16.12; F74 4.84 6.02 18.39; F75 2.71 6.03 18.30"}, "run_times": ["search for the step's paths with the learned potential PET-MAD and D3(BJ) (75 atoms): 1,275 s on 16 vCPUs (AMD EPYC).", "starts for a second search with the learned potential PET-MAD and D3(BJ) (75 atoms): 205 s on 8 vCPUs (AMD EPYC).", "searches for saddles and their ends with a learned potential, and not DFT (75 atoms): 36 s on one shared H100.", "search for the lowest product with the learned potential PET-MAD and D3(BJ) (75 atoms): 138 s on 16 vCPUs (AMD EPYC).", "first guesses at the step's saddles with the learned potential PET-MAD and D3(BJ) (75 atoms): 278 s on 16 vCPUs (AMD EPYC).", "relaxations with a learned potential, and not DFT (72 atoms): 10 s on one shared H100.", "checks of the proposed structures with the learned potential PET-MAD and D3(BJ) (75 atoms): 20 s on 8 vCPUs (AMD EPYC).", "single points of a molecule or a capped cluster in HSE06-D3(BJ), ωB97M-V, r²SCAN+rVV10, in a triple-zeta basis, in PySCF, 7 runs (3 to 17 atoms): 16 to 300 s each on 8 vCPUs (AMD EPYC, Intel Xeon).", "CCSD(T) of a molecule or a capped cluster in a triple-zeta basis, with MP2 in a quadruple-zeta one, in PySCF, 4 runs (13 to 17 atoms): 168 to 4,274 s each on 16 vCPUs (AMD EPYC).", "CCSD(T) of a molecule or a capped cluster in a triple-zeta basis, with MP2 in a quadruple-zeta one, in PySCF, 3 runs (3 to 14 atoms): 25 to 79 s each on 8 vCPUs (AMD EPYC, Intel Xeon)."]}